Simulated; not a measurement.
{"formula": "Ba3HfTi2O9", "space_group": "P-3m1", "property": "electric field gradients and quadrupole couplings", "method": {"name": "r²SCAN", "program": "dft", "known_error": "In our tests on 74 crystals, 83 quadrupole couplings of various elements lay typically 10% from the measured ones, and within 25% four times in five, though small ones can be far off."}, "notes": ["The gradients are for atoms at rest. Vzz is the tensor's principal value of largest size. A coupling is the size of eQVzz/h, for the isotope's tabulated quadrupole moment Q (Stone, IAEA, INDC(NDS)-0833, 2021). A site's number counts its element's sites in the structure's order.", "Spin–orbit coupling is left out, which can move the gradients at and beside Hf. In our tests it moved some heavy elements' by next to nothing, and Bi's in Bi₂Se₃ by over half.", "The remaining notes are on the crystal's structure and ground state.", "The gap in r²SCAN is typically 20 to 30% too narrow, by our tests."], "values": {"sites": {"Ba1": {"Vzz_1e21_V_per_m2": 1.68, "asymmetry": 0.0, "isotope": "137Ba", "quadrupole_coupling_size_MHz": 9.58, "highest_NQR_line_MHz": 4.79}, "Ba2": {"Vzz_1e21_V_per_m2": -0.6, "asymmetry": 0.0, "isotope": "137Ba", "quadrupole_coupling_size_MHz": 3.41, "highest_NQR_line_MHz": 1.71}, "Hf": {"Vzz_1e21_V_per_m2": -1.57, "asymmetry": 0.0, "isotope": "177Hf", "quadrupole_coupling_size_MHz": 128, "highest_NQR_line_MHz": 27.4}, "Ti": {"Vzz_1e21_V_per_m2": 0.086, "asymmetry": 0.0, "Vzz_axis": "along c", "isotope": "49Ti", "quadrupole_coupling_size_MHz": 0.516, "highest_NQR_line_MHz": 0.111}, "O1": {"Vzz_1e21_V_per_m2": 2.55, "asymmetry": 0.03, "isotope": "17O", "quadrupole_coupling_size_MHz": 1.58, "highest_NQR_line_MHz": 0.474}, "O2": {"Vzz_1e21_V_per_m2": 1.65, "asymmetry": 0.03, "isotope": "17O", "quadrupole_coupling_size_MHz": 1.02, "highest_NQR_line_MHz": 0.306}}}, "structure": {"cell": {"a": 5.73, "c": 7.025}, "sites": [["Ba", "1a", 0, 0, 0], ["Ba", "2d", "1/3", "2/3", 0.3279], ["Hf", "1b", 0, 0, 0.5], ["Ti", "2d", "1/3", "2/3", 0.8366], ["O", "3e", 0.5, 0, 0], ["O", "6i", 0.1712, 0.8288, 0.6729]], "relaxed_in": "r²SCAN", "starting_structure": "a calculated one from the Alexandria database"}, "ground_state": {"method": "r²SCAN", "program": "dft", "energy_above_hull_meV_per_atom": 8, "magnetic_order": "none"}, "run_times": {"this_property": ["r²SCAN single point with electric field gradients (15 atoms, 243 k-points): 20 s on 4 vCPUs (AMD EPYC)."]}}